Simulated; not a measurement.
{"formula": "Ba2Mg2Pd", "space_group": "C2/c", "property": "plasma frequency and Fermi velocity", "method": {"name": "r²SCAN", "program": "The DFT code and BoltzTraP2 26.3.1", "known_error": "In our tests on 28 metals, its plasma frequencies missed the measured ones by 13% in the median and were mostly too high, most of all in the magnets Fe and FeSn, at 1.7 and 2.6 times the measured."}, "notes": ["BoltzTraP2 interpolated the bands from 3736 irreducible k-points. The sums over the Fermi surface are at 300 K, without spin–orbit coupling. The plasma frequency is Drude's, unscreened. All electrons are taken to have one mean free path λ, which isn't calculated. Correlations that make electrons heavier are left out."], "structure": {"cell": {"a": 13.168, "b": 7.132, "c": 7.508, "beta": 109.4}, "sites": [["Ba", "8f", 0.154, 0.0832, 0.1245], ["Mg", "8f", 0.0888, 0.4031, 0.465], ["Pd", "4e", 0, 0.6986, 0.25]], "relaxed_in": "r²SCAN", "starting_structure": "a calculated one from the Alexandria database"}, "values": {"plasma_frequency_eV": 2.15, "rms_fermi_velocity_1e5_m_per_s": 2.91, "resistivity_times_mean_free_path_1e-16_ohm_m2": 33.3, "lowest_plasma_frequency_eV": 1.98, "highest_plasma_frequency_eV": 2.41, "resistivity_times_mean_free_path_along_best_axis_1e-16_ohm_m2": 28.7, "resistivity_times_mean_free_path_along_worst_axis_1e-16_ohm_m2": 37.1}, "ground_state": {"method": "r²SCAN", "program": "dft", "energy_above_hull_meV_per_atom": 87, "magnetic_order": "none"}, "notes_on_the_results": {"notes": ["The plasma frequency is 2.41 eV at 21° from c, 2.03 along b and 1.98 at 7° from [101], with a root mean square of 2.15. On their own k-mesh, these sums have 0.70 states per eV and atom at the Fermi level.", "The resistivity times λ is 28.7 × 10⁻¹⁶ Ω m² at 19° from [10−1], 35.3 along b and 37.1 at 14° from [101], with a harmonic mean of 33.3."]}, "run_times": {"this_property": ["r²SCAN single point with band energies, 11 runs (10 atoms, 144 k-points): from 11 s (bands at 185 k-points) to 43 s (bands at 1,246 k-points) on 16 vCPUs, summing to 4.7 min.", "BoltzTraP2, band interpolation and Boltzmann transport, 4 runs (10 atoms, 6 bands): from 2 s (72 irreducible k-points) to 7 s (1,288 irreducible k-points) on 4 vCPUs (Intel Xeon), summing to 17 s.", "BoltzTraP2, band interpolation and Boltzmann transport (10 atoms, 6 bands, 3,736 irreducible k-points): 54 s on 32 vCPUs (AMD EPYC).", "Together these used 1.7 vCPU-hours."]}}